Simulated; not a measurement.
{"formula": "CsPb2MnBr8", "space_group": "P-1", "property": "plasma frequency and Fermi velocity", "method": {"name": "r²SCAN+U+rVV10 (U = 1.7 eV on Mn)", "program": "The DFT code and BoltzTraP2 26.3.1", "known_error": "In our tests on 28 metals, its plasma frequencies missed the measured ones by 13% in the median and were mostly too high, most of all in the magnets Fe and FeSn, at 1.7 and 2.6 times the measured."}, "notes": ["BoltzTraP2 interpolated the bands from 5854 irreducible k-points. The sums over the Fermi surface are at 300 K, without spin–orbit coupling. The plasma frequency is Drude's, unscreened. All electrons are taken to have one mean free path λ, which isn't calculated. Correlations that make electrons heavier are left out.", "These figures depend on the U, and this method can leave a real Mott insulator metallic.", "These are the figures of the magnetic order that is given, and can change much with that order.", "The remaining notes are on the crystal's structure and ground state.", "r²SCAN+U+rVV10 can choose the wrong magnetic order, or give one to a crystal that really has none."], "caution": "The crystal's structure or ground state is in some doubt; see the notes after the results.", "structure": {"cell": {"a": 7.012, "b": 7.069, "c": 8.407, "alpha": 72.07, "beta": 87.49, "gamma": 87.43}, "sites": [["Cs", "1a", 0, 0, 0], ["Pb", "2i", 0.4566, 0.5151, 0.7378], ["Mn", "1g", 0, 0.5, 0.5], ["Br", "2i", 0.0238, 0.5497, 0.7938], ["Br", "2i", 0.2626, 0.2226, 0.578], ["Br", "2i", 0.2482, 0.766, 0.3874], ["Br", "2i", 0.4863, 0.2154, 0.0625]], "relaxed_in": "r²SCAN+U+rVV10 (U = 1.7 eV on Mn)", "starting_structure": "a calculated one from the Alexandria database"}, "values": {"plasma_frequency_eV": 1.32, "rms_fermi_velocity_1e5_m_per_s": 3.66, "resistivity_times_mean_free_path_1e-16_ohm_m2": 105, "lowest_plasma_frequency_eV": 0.21, "highest_plasma_frequency_eV": 1.77, "resistivity_times_mean_free_path_along_best_axis_1e-16_ohm_m2": 62.0, "resistivity_times_mean_free_path_along_worst_axis_1e-16_ohm_m2": null, "spin_polarisation_of_current_percent": 100}, "ground_state": {"method": "r²SCAN+U+rVV10", "program": "dft", "energy_above_hull_meV_per_atom": 46, "magnetic_order": "ferromagnetic", "kind_of_order_is_decided_in_this_method": false}, "notes_on_the_results": {"notes": ["The plasma frequency is 1.77 eV at 12° from c, 1.44 at 12° from the normal to the bc plane and 0.21 normal to the ac plane, with a root mean square of 1.32.", "The resistivity times λ is 62.0 × 10⁻¹⁶ Ω m² at 19° from c, 81.4 at 19° from the normal to the bc plane and 3700 normal to the ac plane, with a harmonic mean of 105. A product of over 999 isn't given as a value, since it is only rough, and the k-mesh's noise can make it far too low.", "The mean plasma frequency is 1.32 eV for the majority spin and 0.00 eV for the minority spin, which add in squares. In these sums the two spins have 0.16 and 0.00 states per eV and atom. With one relaxation time, the current's spin polarisation is 100%, in favour of the majority spin.", "The remaining notes are on the crystal's structure and ground state.", "The magnetic order is undecided, since the lowest states are too close to rank with confidence.", "The ground state's Fermi level lies about 0.4 eV below a gap of about 2.7 eV, with 1 hole between them for every 12 atoms.", "The crystal comes out as a metal with its U, which suits insulators: a U favours moments, and an order of charges or orbitals that would open a gap can be missed."]}, "run_times": {"this_property": ["r²SCAN+U+rVV10 single point with band energies, 21 runs (12 atoms, 240 k-points, spin-polarised): from 39 s (bands at 271 k-points) to 4.0 min (bands at 650 k-points) on 16 vCPUs, summing to 39 min.", "BoltzTraP2, band interpolation and Boltzmann transport, 4 runs (12 atoms, 4 bands): from 2 s (100 irreducible k-points) to 16 s (2,082 irreducible k-points) on 4 vCPUs (Intel Xeon), summing to 23 s.", "BoltzTraP2, band interpolation and Boltzmann transport (12 atoms, 4 bands, 5,854 irreducible k-points): 63 s on 32 vCPUs (Intel Xeon).", "Together these used 11 vCPU-hours."]}}